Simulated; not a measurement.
{"formula": "Cu3Ag", "space_group": "Cmcm", "property": "orbital make-up of the electronic states", "method": {"name": "r²SCAN, with Löwdin's projections of the states", "program": "our DFT code", "known_error": "In our tests on 61 crystals, our DFT code and VASP agreed within 0.05 eV on a centre and 1 point on a share nine times in ten, but another choice of orbitals often changes a share by 10 to 60% of itself, and typically moves a centre by 0.1 eV, or by 0.3 for an early metal's d and 0.7 for a metal's p."}, "notes": ["Our DFT code projects the states on free atoms' orbitals, made orthogonal by Löwdin's method, and our own script averages over energy, so counts and shares are approximate.", "A shell's centre is the mean energy of the middle 80% of its filled states, over all its element's atoms, and its marks are the means around their 10% and 90% points. Its count includes its share of the bonds, so a formally empty shell has one too.", "Energies are from the Fermi level, and states are counted down to −12 eV. A shell may have gaps between its marks, so its centre is a mean and needn't be a level. Weight in a distant band can pull a mark far out, and the centre too.", "Densities of states are of both spins, and are converged to about 5%, except beside narrow peaks and in dips. Those at the Fermi level are averaged over about 0.1 eV, so beside a steep edge they take in its tail."], "caution": "Some of these results are doubtful; see the notes after them.", "structure": {"cell": {"a": 7.515, "b": 7.638, "c": 3.612}, "sites": [["Cu", "4c", 0, 0.1136, 0.25], ["Cu", "8g", 0.2415, 0.8782, 0.25], ["Ag", "4c", 0, 0.6346, 0.25]], "relaxed_in": "r²SCAN", "starting_structure": "a calculated one from the Open Quantum Materials Database"}, "values": {"filled_shells": {"Cu 3d": {"electrons_per_atom": 9.8, "centre_eV": -2.78, "lower_mark_eV": -4.3, "upper_mark_eV": -1.8}, "Ag 4d": {"electrons_per_atom": 9.8, "centre_eV": -5.35, "lower_mark_eV": -6.4, "upper_mark_eV": -3.0}}, "states_at_the_fermi_level_per_eV_per_atom": 0.3, "mean_states_per_eV_per_atom_in_ranges_from_the_fermi_level": {"−1.5 to 0 eV": 0.32, "−0.3 to 0 eV": 0.27, "0 to 0.3 eV": 0.26, "0 to 1.5 eV": 0.26}, "shares_at_the_fermi_level_percent": {"Cu 3d": 25, "Ag 4d": 5, "the rest": 71}, "states_at_the_fermi_level_per_eV_per_atom_of_its_element": {"Cu 3d": 0.098, "Ag 4d": 0.054}}, "ground_state": {"method": "r²SCAN", "program": "our DFT code", "energy_above_hull_meV_per_atom": 96, "magnetic_order": "none"}, "notes_on_the_results": {"notes": ["Within 1.5 eV of the Fermi level the density of states, per eV and atom and averaged over about 0.1 eV, is highest (0.48) at the lower end of that range. Within 1.5 eV of the Fermi level it is lowest (0.23) at the upper end of that range.", "The rest of the states lies in shells that aren't named, such as most elements' outer s, or in no orbital, as between the atoms. At the Fermi level it is so large that the named shells are a poor description. Most metals' empty p shells aren't projected on, so their neighbours' counts and shares take in part of that weight.", "The remaining notes are on the crystal's structure and ground state.", "Another structure of this formula, one from OQMD in space group P4/nmm, lies 38 meV per atom below the crystal."]}, "run_times": {"this_property": ["Our DFT code, r²SCAN single point with density of states (8 atoms, 490 k-points, 2,592-point k-mesh for the density of states): 39 s on 16 vCPUs (Intel Xeon)."]}}